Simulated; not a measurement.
{"formula": "CaY2Mg", "space_group": "P4mm", "property": "Bader charges", "method": {"name": "r²SCAN, with Bader's analysis of the density", "program": "our DFT code", "known_error": "In our tests on over 100 crystals, our DFT code's and VASP's mean charges of an element differed by 0.01 e in the median, and by about 0.3 e at most, in perchlorates, where our DFT code's match a calculation with all the electrons."}, "notes": ["A Bader charge is not an oxidation state: in a salt it's usually smaller, and in an alloy it also counts how the atoms share the space.", "Our own script averages the atoms' charges, and gives any maximum of the density on a bond between two like atoms of a non-metal or metalloid to those atoms.", "Electrons between the atoms, as in an electride, count as an atom's unless the density has a maximum there.", "The remaining notes are on the crystal's structure and ground state.", "r²SCAN can give a metal moments that are too large, or that the real one lacks, and can choose the wrong order."], "caution": "Some of these results are doubtful; see the notes after them.", "values": {"mean_charges_e": {"Ca": 1.13, "Y": null, "Mg": -1.12}, "mean_basin_volumes_Å3": {"Ca": 19.5, "Y": 34.7, "Mg": 38.9}, "electrons_outside_the_atoms_per_formula_unit": null}, "structure": {"cell": {"a": 3.696, "c": 9.606}, "sites": [["Ca", "1a", 0, 0, 0], ["Y", "1a", 0, 0, 0.4519], ["Y", "1b", 0.5, 0.5, 0.7019], ["Mg", "1b", 0.5, 0.5, 0.234]], "relaxed_in": "r²SCAN", "starting_structure": "a calculated one from the Alexandria database"}, "ground_state": {"method": "r²SCAN", "program": "our DFT code", "energy_above_hull_meV_per_atom": 56, "magnetic_order": "ferromagnetic", "kind_of_order_is_decided_in_this_method": false}, "notes_on_the_results": {"notes": ["The density has maxima away from the nuclei, whose 0.36 electrons per formula unit belong to no atom.", "Some are so faint that a small change of the density could remove them. Y has +0.18 e with them and about +0.00 without, so its charge is not settled.", "The basins leave out 3% of the cell, where the density is under 0.001 electrons per bohr³ or belongs to no atom.", "The remaining notes are on the crystal's structure and ground state.", "The magnetic order is undecided, since the lowest states are too close to rank with confidence."]}, "run_times": {"this_property": ["Our DFT code, r²SCAN single point with Bader charges, 2 runs (4 atoms, 1,600 k-points, spin-polarised): 95 s to 3.1 min each on 4 vCPUs (AMD EPYC)."]}}